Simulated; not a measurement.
{"formula": "BaFeGe3", "space_group": "I4mm", "property": "magnetocrystalline anisotropy and orbital moments", "method": {"name": "r²SCAN with spin–orbit coupling, in the projected form, by second variation, summed by tetrahedra", "program": "dft", "known_error": "On 20 ferromagnetic metals in our tests, given their measured structures and orders, it had the measured easy direction for 16 and the anisotropy constant within a factor of two for 10, but another order can reverse its sign. r²SCAN has no unique form for spins that can tilt. On 60 random magnets with small cells, in the DFT code but with smearing, older PAW data and coarser k-meshes, the spin–orbit part in its multicollinear form, which we trust less, differed from the projected form's by a median of 21%, and had the other sign for 6. In the projected form, second variation came within 10% of self-consistent runs for 56 of the 58 of those that had both."}, "notes": ["The anisotropy is for 0 K, and includes the dipolar energy. We haven't tested the orbital moments against measurements.", "An element's sites are numbered as they come in the structure.", "The remaining notes are on the crystal's structure and ground state.", "r²SCAN puts the magnetic metals Cr, Fe and Co too low in energy beside many of their compounds, so one that has been made can seem unstable, most of all where that element is among its competing phases.", "r²SCAN can give a metal moments that are too large, or that the real one lacks, and can choose the wrong order."], "structure": {"cell": {"a": 4.568, "c": 10.236}, "sites": [["Ba", "2a", 0, 0, 0], ["Fe", "2a", 0, 0, 0.3469], ["Ge", "2a", 0, 0, 0.5951], ["Ge", "4b", 0, 0.5, 0.246]], "relaxed_in": "r²SCAN", "starting_structure": "a calculated one from the Alexandria database"}, "values": {"anisotropy_constant_MJ_per_m3": -1.07, "anisotropy_energy_meV_per_magnetic_atom": -0.71, "easy_plane_at_right_angles_to": "c", "direction_is_clear_of_the_k_point_error": true, "orbital_moments_μB": {"spins along c": {"Fe": 0.051}, "spins along a": {"Fe": 0.085}}}, "ground_state": {"method": "r²SCAN", "program": "dft", "energy_above_hull_meV_per_atom": 180, "magnetic_order": "antiferromagnetic"}, "notes_on_the_results": {"notes": ["In the calculated order, spins are parallel out to 4.57 Å, and opposed in all of the Fe–Fe pairs at 6.05 Å and in none at 6.46 Å. The real crystal's pattern can be another.", "Spin–orbit coupling is added to the collinear state by second variation. In r²SCAN the spin moments within atomic spheres are Fe ±2.49, Ge1 ±0.07, Ge2 ±0.05 μB.", "The spins lie in the plane at right angles to c. Along c they cost 0.71 meV per magnetic atom more, so K = −1.07 MJ/m³, to within about 0.04 from the k-points and how they are summed.", "In meV per magnetic atom, the energy along a less that along c is made of −0.69 from spin–orbit coupling in second variation with smearing, +0.00 from removing the smearing and −0.02 from the dipolar fields between the atoms (without a sample's shape). Half the change in each element's spin–orbit energy is Ba +0.02, Fe −0.39, Ge −0.31. That splits what two elements cause together equally between them, and would add up to the first part if second order were exact.", "Orbital moments are means over a site's atoms, projected on orthogonalised (Löwdin) atomic orbitals, in second variation, and positive where parallel to the atom's spin.", "The dipolar part is summed over the spin density of the run without spin–orbit coupling. It leaves out each atom's field on itself, taking an atom to be all the points that lie nearest to it. With touching spheres as the atoms, it would be −0.03 meV per magnetic atom, in place of −0.02.", "In its projected form, r²SCAN sees the spin density only along the direction that is being tested, so a tilt of the spins away from that direction has no exchange field.", "The finest k-mesh has 1,728 points. The directions' energies are summed on it by tetrahedra, which have no smearing but converge more slowly with the k-mesh. The density, the spin and orbital moments and the elements' shares have a Gaussian smearing of 0.1 eV. The PAW data and the cutoff, of 561 eV, are the defaults of the DFT code."]}, "run_times": {"this_property": ["r²SCAN single point (10 atoms, 216 k-points, spin-polarised): 39 s on 4 vCPUs (Intel Xeon).", "NumPy and SciPy, dipolar sum over the spin density: 8 s on 4 vCPUs (Intel Xeon).", "r²SCAN single point with force-theorem magnetic anisotropy, continued from the converged state (10 atoms, 216 k-points, 1,728-point k-mesh for the non-self-consistent bands, spin-polarised): 10 min on 4 vCPUs (Intel Xeon).", "Together these used 44 vCPU-minutes."]}}